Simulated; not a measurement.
{"formula": "Cu2Ga2TeSe3", "space_group": "C2", "property": "effective masses", "method": {"name": "r²SCAN without spin–orbit coupling or phonons, as the bare bands' conductivity masses, averaged over each edge's carriers at 300 K", "program": "The DFT code and BoltzTraP2 26.3.1"}, "notes": ["A carrier's mass is the harmonic mean over directions.", "The distance to the next band is the least at one k-point, among the states within 0.1 eV of the edge.", "Spin–orbit coupling on its heavy atoms can change the masses markedly.", "The remaining notes are on the crystal's structure and ground state.", "r²SCAN puts Cu's and Ag's filled d levels too high, so such a compound's gap is typically 0.6 to 1.1 eV too narrow, and can close."], "caution": "Some of these results are doubtful; see the notes after them.", "values": {"electron_mass_mₑ": 0.09, "electron_masses_by_direction_mₑ": {"at 11° from a": 0.085, "along b": 0.089, "at 11° from the normal to the ab plane": 0.096}, "electron_density_of_states_mass_mₑ": 0.082, "effective_density_of_conduction_states_at_300_K_per_cm3": 5.9e+17, "conduction_bottom_at": "Γ", "distance_to_the_next_conduction_band_eV": 1.44, "hole_mass_mₑ": 0.59, "hole_masses_by_direction_mₑ": {"at 31° from the normal to the ab plane": 0.42, "along b": 0.64, "at 31° from a": 0.89}, "hole_density_of_states_mass_mₑ": 0.72, "effective_density_of_valence_states_at_300_K_per_cm3": 1.5e+19, "valence_top_at": "Γ", "distance_to_the_next_valence_band_eV": 0.02}, "structure": {"cell": {"a": 12.649, "b": 5.708, "c": 5.725, "beta": 116.44}, "sites": [["Cu", "4c", 0.1316, 0, 0.8687], ["Ga", "4c", 0.1282, 0.5234, 0.3879], ["Te", "2a", 0, 0.2505, 0], ["Se", "2b", 0, 0.77, 0.5], ["Se", "4c", 0.2498, 0.2641, 0.7513]], "relaxed_in": "r²SCAN", "starting_structure": "a calculated one from the Open Quantum Materials Database"}, "ground_state": {"method": "r²SCAN", "program": "dft", "energy_above_hull_meV_per_atom": 14, "magnetic_order": "none"}, "notes_on_the_results": {"notes": ["The gap of these bands, 0.57 eV, is well under HSE06's with spin–orbit coupling, 1.19, so a light band's mass is probably too light."], "on_the_method": {"known_error": "These bands' gap is far from HSE06's, which our tests don't cover, and a light band's mass can then be off by a factor of two or more."}}, "run_times": {"this_property": ["r²SCAN single point with band energies (8 atoms, 128 k-points, bands at 86 k-points): 29 s on 4 vCPUs (AMD EPYC).", "r²SCAN single point with band energies, 4 runs (8 atoms, 128 k-points): from 17 s (bands at 288 k-points) to 48 s (bands at 320 k-points) on 16 vCPUs, summing to 1.9 min.", "BoltzTraP2, band interpolation and Boltzmann transport (8 atoms, 4 bands, 605 irreducible k-points): 7 s on 4 vCPUs (AMD EPYC).", "Together these used 33 vCPU-minutes."]}}